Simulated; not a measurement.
{"formula": "SrCu5P2", "space_group": "Immm", "property": "optical response and colour of a metal", "method": {"name": "r²SCAN", "program": "dft", "known_error": "In our tests on 21 metals, its reflectance near 633 nm missed the measured one by 4 percentage points in the median, but by 19 to 28 in copper, TiN and AuAl₂, and in an earlier test by 38 in VN."}, "notes": ["The spectrum is that of independent particles, without local fields or spin–orbit coupling. The free electrons' damping isn't calculated, but taken as 0.1 eV. The transitions between bands are smeared by 0.1 eV, and their lifetimes, which would smooth peaks and dips, are left out.", "A reflectance is a flat surface's at normal incidence, and the colour is that of its mirror reflection in daylight. They and ε are means over polarisations. The film is free-standing and has that mean ε, and the sunlight is AM1.5G. The sphere is far smaller than the wavelength, and a value for a range is a mean over photon energy. The dip is the lowest clear local minimum from 390 to 750 nm, and its place is only rough.", "r²SCAN puts the filled d bands of Cu too high, so any transitions from them begin too low, in a true metal by some tenths of an eV.", "The lowest plasmon is taken as the first energy at which ε₁ rises through zero with an ε₂ under 2, or under 5 if that zero is sharp. The strongest peak of energy loss can lie far higher. Over 8 eV ε₁ often grazes zero, so the plasmon can be many eV wide, and another zero could have counted. Its energy hasn't been tested against measurement."], "structure": {"cell": {"a": 3.942, "b": 6.665, "c": 9.112}, "sites": [["Sr", "2a", 0, 0, 0], ["Cu", "2d", 0.5, 0, 0.5], ["Cu", "8l", 0, 0.181, 0.349], ["P", "4j", 0.5, 0, 0.253]], "relaxed_in": "r²SCAN", "starting_structure": "a calculated one from the Alexandria database"}, "values": {"unscreened_plasma_energy_of_free_electrons_eV": 4.56, "least_unscreened_plasma_energy_over_polarisations_eV": 4.31, "polarisation_of_plasmon_and_onset": "along a", "lowest_plasmon_eV": 15.45, "interband_onset_eV": null, "reflectance_percent": {"450 nm": 40, "550 nm": 32, "633 nm": 25, "650 nm": 25}, "permittivity_at_633_nm": {"ε1": 3.9, "ε2": 5.9}, "dip_in_reflectance": {"wavelength_nm": 630, "reflectance_percent": 25}, "interband_ε2": {"0.5 eV": 31, "0.75 eV": 29, "1 eV": 15, "1.25 eV": 7.9, "1.5 eV": 6.0, "2 eV": 5.8, "3 eV": 10, "5 eV": 7.4}, "colour_CIELAB": {"L*": 63, "a*": -5, "b*": -10, "C*": 11}, "sunlight_absorbed_by_an_opaque_piece_percent": 51, "daylight_through_a_10_nm_film_percent": 48, "width_of_hyperbolic_range_eV": 0.0, "absorption_of_a_small_sphere_in_water_um2_per_um3": {"400 to 700 nm": 15, "700 to 1350 nm": 14}, "mean_interband_ε2_from_800_to_2500_nm": 18}, "ground_state": {"method": "r²SCAN", "program": "dft", "energy_above_hull_meV_per_atom": 57, "magnetic_order": "none"}, "notes_on_the_results": {"notes": ["The free electrons' plasma energy is 4.56 eV (4.9 along a, 4.3 along b and 4.4 along c). The plasmon is given for light polarised along a, where the crystal conducts best. That polarisation's ε₁ first rises through zero at 1.77 eV, but with an ε₂ of 3.6 that is too damped to count as a plasmon. With such a loss a zero counts only if its width is under a fifth of its energy, and this one's width is 0.42 eV. The lowest zero that is sharp, or has little loss, is the plasmon at 15.45 eV.", "Up to 8 eV, the mean ε₂ of the transitions between bands has local peaks of 35 at 0.6 eV and 12 at 2.8 eV. For light polarised along a, the ε₂ of the transitions between bands is already over 1 at 0.3 eV, the lowest energy that is looked at, so no onset is given. A clear window, in which it stays under 1 just above the plasmon, is looked for only where the plasmon lies under 5 eV.", "At 633 nm, by axis, ε is 3.2 + 3.3i along a, 2.2 + 3.7i along b and 6.3 + 11i along c. Depending on the polarisation, it reflects 17% along a, 19% along b and 38% along c, a contrast of 20 points by the unrounded values.", "Between 0.5 and 5 eV, a small sphere of it in water absorbs with its most prominent peak at 1.68 eV, where its cross-section for each volume is 27 μm² per μm³ and ε is −1.6 + 4.0i for the polarisation that absorbs most. By 5 eV that cross-section has risen further, to 61. The sphere's plasmon needs ε₁ near −3.5 and a small ε₂.", "From 3.47 eV to 6.98 eV, ε₁ is negative for one polarisation and positive for another, and that is the widest of several such stretches. But to count as hyperbolic it has to be larger in size than ε₂ in both, and no such range is 0.05 eV wide. Within that stretch it comes nearest at 4.57 eV, where ε is −3.1 + 9.5i along a, 0.82 + 6.6i along b and 2.6 + 7.9i along c."]}, "run_times": {"this_property": ["r²SCAN single point with independent-particle optics (8 atoms, 540 k-points, 270-point k-mesh for the optics, 101 bands, k·p interpolation between the k-points): 69 s on 4 vCPUs (AMD EPYC)."]}}